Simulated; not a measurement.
{"material": "amorphous Si₆₀Bi₂₅Hf₁₅ oxide", "nominal_atomic_percent": {"Bi": 8.7, "Hf": 5.22, "O": 65.22, "Si": 20.87}, "how_its_cells_were_made": "The learned potential PET-MAD-S 1.6 cooled 6 melts of about 100 atoms (starting temperature 4000 to 4400 K) at 88 to 97 K/ps, with its pressure corrected to DFT's, to 45% of their starting temperature, and then to 300 K in a few ps. VASP, in r²SCAN+rVV10 without spin, then relaxed each glass's atoms and volume at 0 K. Springs kept the hot anions from pairing. So fast a quench leaves more disorder than a real glass has, and the composition may really crystallise or unmix.", "cell": "Number 6 of 6. One cell's values scatter about the glass's.", "atoms_in_the_cell": {"Bi": 8, "Hf": 5, "O": 64, "Si": 21}, "structure": {"method": "A learned potential's quench, last relaxed in r²SCAN+rVV10 by our DFT code.", "cubic_cell_side_angstrom": 11.426, "positions_angstrom": {"Bi": [[0.92, 9.3, 6.69], [0.04, 10.8, 2.16], [0.92, 7.64, 3.46], [6.54, 9.58, 9.06], [7.65, 2.98, 4.89], [7.65, 0.42, 1.03], [6.35, 4.55, 1.38], [3.09, 2.13, 1.94]], "Hf": [[10.79, 1.49, 5.92], [2.57, 2.92, 5.23], [5.33, 0.12, 4.1], [3.68, 7.42, 7.24], [2.27, 8.76, 0.25]], "O": [[11.21, 4.09, 10.02], [4.27, 3.8, 0.66], [9.15, 2.4, 6.23], [3.59, 10.88, 4.69], [1.04, 1.79, 10.51], [1.02, 7.99, 10.4], [10.39, 6.6, 9.62], [0.95, 10.7, 0.15], [6.51, 7.1, 4.54], [10.43, 1.29, 3.97], [6.71, 6.08, 0.0], [6.11, 9.75, 4.2], [4.36, 2.02, 10.27], [2.17, 4.85, 5.66], [8.0, 5.14, 5.78], [4.01, 2.1, 3.85], [10.59, 8.37, 2.46], [4.94, 7.26, 9.02], [6.17, 0.0, 10.19], [8.89, 10.19, 1.7], [8.38, 10.48, 8.58], [3.27, 7.26, 1.05], [5.08, 4.53, 9.66], [10.79, 8.39, 5.57], [1.67, 9.11, 2.08], [10.82, 1.31, 1.35], [3.84, 2.36, 6.62], [8.47, 1.98, 2.31], [2.99, 9.11, 8.18], [1.56, 1.11, 5.36], [10.53, 11.33, 7.18], [10.66, 9.14, 8.79], [5.02, 5.72, 2.41], [6.08, 1.08, 5.65], [5.96, 0.56, 2.27], [6.98, 5.74, 8.24], [9.4, 4.68, 8.15], [1.06, 10.1, 4.63], [5.95, 1.78, 8.2], [1.13, 3.69, 0.84], [0.46, 3.21, 6.2], [10.62, 3.61, 2.69], [10.05, 8.64, 11.32], [1.92, 0.41, 2.84], [2.49, 3.9, 10.06], [1.82, 3.4, 3.21], [4.42, 5.56, 7.3], [6.18, 3.54, 6.26], [4.23, 7.94, 3.51], [11.0, 5.72, 5.54], [4.16, 11.41, 8.55], [9.08, 6.94, 4.33], [4.88, 8.37, 6.07], [3.5, 9.94, 10.65], [7.27, 8.7, 10.76], [1.94, 7.53, 6.28], [0.71, 5.8, 2.39], [7.55, 4.92, 3.31], [9.08, 7.0, 7.03], [10.52, 0.13, 9.81], [8.22, 7.58, 1.49], [1.61, 11.11, 9.12], [0.56, 5.32, 7.88], [5.69, 8.13, 1.37]], "Si": [[10.0, 7.03, 5.67], [10.87, 8.09, 10.05], [8.3, 5.59, 7.36], [9.95, 10.65, 8.56], [10.08, 2.07, 2.54], [5.38, 5.74, 8.6], [4.52, 7.22, 2.06], [9.41, 8.66, 1.41], [0.7, 4.86, 6.33], [1.08, 3.38, 10.68], [5.18, 0.97, 9.35], [5.44, 2.2, 6.72], [0.66, 4.22, 2.32], [3.07, 10.37, 9.15], [7.72, 6.09, 4.39], [4.05, 3.62, 10.49], [5.44, 8.32, 4.57], [10.74, 5.19, 8.93], [0.64, 0.25, 10.31], [2.09, 11.32, 4.39], [6.94, 7.61, 0.47]]}}, "density": {"method": "The volume that VASP's r²SCAN+rVV10 gave after the learned potential's quench.", "known_error": "It was 4% from the measured density (root mean square) in 45 oxide glasses and dense films.", "g_per_cm3": 4.65}, "thermal_conductivity": {"method": "Calculated by the harmonic theory of Allen and Feldman, in r²SCAN+rVV10 without spin, by our plane-wave PAW DFT code. That relaxed the cell's atoms again at its volume, to 0.003 eV/Å, and found its force constants by perturbation theory, at 500 eV and Γ. They were interpolated to 4×4×4 wavevectors, with the long-ranged forces of the Born charges. A mode's diffusivity sums its couplings to the others by the heat flux, and we gave that sum's delta function a Gaussian's standard deviation of 1.3 meV, which is four spacings of the lower half of the modes. The modes have Bose–Einstein statistics, and the structure is frozen at every temperature. Anharmonicity, the long free paths of sound waves, any electrons' heat and a film's interfaces are left out.", "known_error": "It usually reads low, and it failed its check on films. For about 55 bulk oxide glasses at room temperature, it gave a median 0.8 of the measured value, and 0.65 to 1.1 for eight in ten. About a quarter of those were measured as diffusivities, which we multiplied by our own heat capacities. For 19 oxide and nitride films the median was 0.8 too, but that range was 0.5 to 1.6, and it predicted the changes between one laboratory's films no better than assuming none. In–Zn and In–Ga–Zn oxides read 0.45 to 0.75, and no oxide of Hf or Zr could be checked. Other temperatures are nearly unchecked, and the cold values can be much lower still, as Si₃N₄'s was at 100 K.", "at_300_k_w_per_m_k": 0.505, "along_x_y_and_z_at_300_k_w_per_m_k": [0.558, 0.515, 0.442], "by_temperature_w_per_m_k": {"100 K": 0.282, "150 K": 0.367, "200 K": 0.427, "250 K": 0.471, "300 K": 0.505, "400 K": 0.554, "500 K": 0.585, "600 K": 0.607}}, "dielectric_response": {"method": "Perturbation theory in r²SCAN+rVV10 by our DFT code, on a shifted 2×2×2 mesh, with the ions' part from the harmonic modes at Γ. One soft mode can dominate that part in a cell.", "known_error": "These weren't themselves checked against measurements. In 356 oxide cells both constants were a median 2% above those of a method in VASP, whose static constant erred by about 25% against measured oxides. That one was 1.6 to 1.8 times too high for five of nine films with much La or Zr, and only 0.4 to 0.6 of the four highest measured constants, those of Nb₂O₅, SrTa₂O₆, LaLuO₃ and a bismuth borate.", "electronic_dielectric_constant": 2.94, "static_dielectric_constant": 7.68, "mean_born_charges_e": {"Bi": 3.65, "Hf": 4.22, "O": -1.91, "Si": 3.42}}, "run_times": ["r²SCAN+rVV10 relaxation, perturbation theory with a field and Allen–Feldman sums in our DFT code (98 atoms): 535 s on 16 vCPUs (AMD EPYC)."]}